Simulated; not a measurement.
{"material": "amorphous CaO on Si₃Ge", "family": "amorphous insulators on silicon, germanium and other cubic channels", "design": {"channel": "Si3Ge", "host": "Ca", "guest": null, "share": 0.1, "nitrogen": 0}, "what": "one periodic stack of amorphous CaO and Si₃Ge(001), with two interfaces", "formula": "Ca63Ge24O79Si64", "method": "A stack is periodic, with two abrupt interfaces on Si₃Ge(001), and has no native oxide, interlayer, hydrogen or fixed charge. The insulator has just enough extra anions to take the electrons of the faces' cut bonds. The channel is an unstrained, ordered cell of eight atoms, and not a random alloy. The insulator was melted and quenched between the faces by the learned potential PET-MAD, with every mass set to 25 u, under restraints that keep the channel whole, its back bonds free of anions, the anions apart and the film unpolarised. Then r²SCAN relaxed it for up to about eight steps at one k-point, with the channel's inner planes held, and lined up the two sides by the potentials at their atoms. The insulator's edges are medians over 6 cells of the glass alone, which PET-MAD quenched and r²SCAN relaxed. They are from PBE0 with 1/ε∞ of exact exchange, in one snapshot of PET-MAD's zero-point and 300 K vibrations. The channel's edges are HSE06's at r²SCAN's lattice, with the valence edge raised as spin–orbit coupling raises r²SCAN's. The code is our DFT code, but for the channel's lattice and spin–orbit shift and the glass's ε∞, which are VASP's.", "check_against_measurements": {"summary": "This method failed its check, against internal photoemission from one group on 12 channels and photoemission from seven groups on silicon. Between channels, a change in the insulator's conduction edge over the channel's valence edge was 0.68 eV off (root mean square), where 0.5 was allowed and predicting no change gives 0.70. A change of insulator was 0.69 eV off for electrons, against 0.64, and 0.87 for holes, against 0.92. Without silica, both were about twice as far off as predicting no change. Against internal photoemission, the conduction edges of insulators other than silica lay 0.5 eV too low on silicon, on average, and 0.5 eV too high on germanium. Barriers for holes were 0.7 eV too high on average, and Al₂O₃'s and HfO₂'s on silicon 0.9 to 2.3 eV too high. Nine of the alloy channels weren't compared, SiGe among them. The channel's gap, which the barrier for electrons subtracts, is unchecked, as are the density, the permittivity and the bonds.", "properties": {}}, "caveats": ["The potential feels no long-range field, and it sets where the ions near the interface end up, and so the interface's dipole. Melting eight pairs again in r²SCAN moved their mean barriers by up to 0.7 eV, and the standard errors leave that out.", "A stack has a gap if r²SCAN gives it over 0.3 eV at its one k-point. The others are averaged in, and the mean is unsound if they are the majority.", "By our own rule, a cell is partly crystallised if its cations' strongest Bragg peak is over half a perfect crystal's. Glassy ones have 0.15 to 0.4 of it, and some lie between.", "The hybrid's gaps of these glasses can miss those of real films by about 2 eV either way. Silica's is 9.9 eV against a measured 8.9 (Afanas'ev and Stesmans, 2000)."], "this_stack": {"electron_barrier_ev": 1.042, "hole_barrier_ev": 2.811, "r2scan_gap_at_one_k_point_ev": 1.163}, "mean_of_all_stacks": {"electron_barrier_ev": 1.379, "hole_barrier_ev": 2.473, "percent_with_a_gap": 90.0}, "partly_crystallised": false, "strongest_bragg_peak_of_the_cations": 0.188, "mean_atom_of_the_channel_faces": {"bonds_to_insulator_anions": 2.062, "bonds_to_insulator_cations": 0.0, "bonds_along_the_face": 0.0, "share_with_under_four_bonds": 0.0}, "largest_force_left_ev_angstrom": 0.246, "quench_ps": 13.8, "structure_from_learned_potential": {"lattice_angstrom": [[10.99, 0.0, 0.0], [0.0, 10.99, 0.0], [0.0, 0.0, 35.663]], "sites_fractional": [["Si", 0.0232, 0.028, 0.385], ["Si", 0.2268, 0.2408, 0.3893], ["Si", 0.9805, 0.4934, 0.3852], ["Si", 0.2765, 0.786, 0.3886], ["Si", 0.4841, 0.9931, 0.3897], ["Si", 0.7848, 0.2792, 0.388], ["Si", 0.5289, 0.5304, 0.3885], ["Si", 0.7426, 0.7314, 0.3843], ["Ge", 0.1208, 0.3763, 0.3482], ["Si", 0.3774, 0.1354, 0.3511], ["Ge", 0.1272, 0.8783, 0.3483], ["Si", 0.3832, 0.637, 0.3498], ["Ge", 0.6266, 0.3749, 0.3509], ["Si", 0.8841, 0.1386, 0.3473], ["Ge", 0.6228, 0.8786, 0.3497], ["Si", 0.8781, 0.628, 0.3447], ["Si", 0.0039, 0.2536, 0.3068], ["Ge", 0.256, 0.0068, 0.3092], ["Si", 0.0035, 0.7529, 0.3083], ["Ge", 0.2547, 0.5054, 0.3104], ["Si", 0.5012, 0.2523, 0.3103], ["Ge", 0.7539, 0.0048, 0.31], ["Si", 0.5029, 0.7538, 0.3084], ["Ge", 0.7493, 0.4998, 0.3081], ["Si", 0.1236, 0.1264, 0.2696], ["Si", 0.3764, 0.3736, 0.2696], ["Si", 0.1236, 0.6264, 0.2696], ["Si", 0.3764, 0.8736, 0.2696], ["Si", 0.6236, 0.1264, 0.2696], ["Si", 0.8764, 0.3736, 0.2696], ["Si", 0.6236, 0.6264, 0.2696], ["Si", 0.8764, 0.8736, 0.2696], ["Si", 0.9986, 0.0014, 0.232], ["Si", 0.2514, 0.2486, 0.232], ["Si", 0.9986, 0.5014, 0.232], ["Si", 0.2514, 0.7486, 0.232], ["Si", 0.4986, 0.0014, 0.232], ["Si", 0.7514, 0.2486, 0.232], ["Si", 0.4986, 0.5014, 0.232], ["Si", 0.7514, 0.7486, 0.232], ["Ge", 0.1236, 0.3736, 0.1935], ["Si", 0.3764, 0.1264, 0.1935], ["Ge", 0.1236, 0.8736, 0.1935], ["Si", 0.3764, 0.6264, 0.1935], ["Ge", 0.6236, 0.3736, 0.1935], ["Si", 0.8764, 0.1264, 0.1935], ["Ge", 0.6236, 0.8736, 0.1935], ["Si", 0.8764, 0.6264, 0.1935], ["Si", 0.9986, 0.2486, 0.1541], ["Ge", 0.2514, 0.0014, 0.1541], ["Si", 0.9986, 0.7486, 0.1541], ["Ge", 0.2514, 0.5014, 0.1541], ["Si", 0.4986, 0.2486, 0.1541], ["Ge", 0.7514, 0.0014, 0.1541], ["Si", 0.4986, 0.7486, 0.1541], ["Ge", 0.7514, 0.5014, 0.1541], ["Si", 0.1236, 0.1264, 0.1156], ["Si", 0.3764, 0.3736, 0.1156], ["Si", 0.1236, 0.6264, 0.1156], ["Si", 0.3764, 0.8736, 0.1156], ["Si", 0.6236, 0.1264, 0.1156], ["Si", 0.8764, 0.3736, 0.1156], ["Si", 0.6236, 0.6264, 0.1156], ["Si", 0.8764, 0.8736, 0.1156], ["Si", 0.9927, 0.0061, 0.0765], ["Si", 0.2549, 0.2461, 0.0758], ["Si", 0.0028, 0.4997, 0.076], ["Si", 0.2533, 0.7481, 0.0792], ["Si", 0.4956, 0.0075, 0.0783], ["Si", 0.7434, 0.2547, 0.0768], ["Si", 0.5041, 0.4966, 0.0765], ["Si", 0.7563, 0.7441, 0.0775], ["Ge", 0.135, 0.3754, 0.0354], ["Si", 0.391, 0.1376, 0.0357], ["Ge", 0.1232, 0.8714, 0.042], ["Si", 0.3898, 0.6359, 0.041], ["Ge", 0.609, 0.3601, 0.0328], ["Si", 0.8662, 0.1359, 0.0373], ["Ge", 0.6264, 0.8766, 0.0441], ["Si", 0.8775, 0.6216, 0.0364], ["Si", 0.9826, 0.2714, 0.9997], ["Ge", 0.2695, 0.9814, 0.0032], ["Si", 0.0272, 0.7295, 0.0016], ["Ge", 0.265, 0.5292, 0.9973], ["Si", 0.5321, 0.2102, 0.9787], ["Ge", 0.7225, 0.0092, 0.9984], ["Si", 0.495, 0.7789, 0.003], ["Ge", 0.7603, 0.4798, 0.995], ["Ca", 0.1846, 0.7557, 0.6286], ["Ca", 0.8907, 0.2754, 0.8363], ["O", 0.267, 0.9706, 0.7458], ["Ca", 0.4259, 0.6376, 0.7503], ["Ca", 0.8322, 0.2255, 0.9314], ["O", 0.9763, 0.9738, 0.4247], ["O", 0.5551, 0.0873, 0.8848], ["Ca", 0.7729, 0.6611, 0.5429], ["O", 0.5505, 0.5363, 0.8673], ["O", 0.0186, 0.1385, 0.6986], ["O", 0.0074, 0.4452, 0.8161], ["O", 0.6086, 0.549, 0.7689], ["Ca", 0.9012, 0.9878, 0.5226], ["O", 0.8234, 0.6738, 0.8125], ["O", 0.9189, 0.4586, 0.7237], ["Ca", 0.1226, 0.6041, 0.5205], ["Ca", 0.6435, 0.2191, 0.479], ["Ca", 0.107, 0.2082, 0.5653], ["Ca", 0.5257, 0.6865, 0.9132], ["O", 0.5752, 0.0601, 0.5764], ["O", 0.0461, 0.5605, 0.4196], ["Ca", 0.8908, 0.3856, 0.5284], ["Ca", 0.6284, 0.1518, 0.6674], ["O", 0.7464, 0.3015, 0.6413], ["O", 0.8024, 0.7751, 0.4236], ["O", 0.9181, 0.6283, 0.4956], ["Ca", 0.7538, 0.5223, 0.8885], ["O", 0.7491, 0.2046, 0.4244], ["Ca", 0.4071, 0.2047, 0.7284], ["Ca", 0.728, 0.5013, 0.6208], ["Ca", 0.6366, 0.4464, 0.7131], ["Ca", 0.821, 0.4965, 0.7813], ["O", 0.2109, 0.1321, 0.5103], ["Ca", 0.5537, 0.4062, 0.8149], ["O", 0.9221, 0.6181, 0.901], ["Ca", 0.5643, 0.2871, 0.8987], ["O", 0.2326, 0.7397, 0.4297], ["Ca", 0.6217, 0.7052, 0.8266], ["O", 0.4797, 0.1278, 0.7826], ["O", 0.3761, 0.892, 0.401], ["O", 0.431, 0.7628, 0.803], ["Ca", 0.7557, 0.9932, 0.4321], ["Ca", 0.0966, 0.4473, 0.7598], ["Ca", 0.7234, 0.9772, 0.8898], ["Ca", 0.4251, 0.0017, 0.6141], ["Ca", 0.8803, 0.8493, 0.7907], ["Ca", 0.4094, 0.7437, 0.4771], ["O", 0.4045, 0.8817, 0.5275], ["O", 0.5903, 0.6789, 0.5019], ["Ca", 0.1315, 0.1351, 0.7501], ["O", 0.1294, 0.6299, 0.9856], ["Ca", 0.5128, 0.4756, 0.4948], ["O", 0.9176, 0.0626, 0.8885], ["Ca", 0.1563, 0.0276, 0.4613], ["Ca", 0.7557, 0.5814, 0.4604], ["O", 0.1615, 0.3671, 0.899], ["Ca", 0.18, 0.296, 0.8419], ["O", 0.7421, 0.6578, 0.6721], ["O", 0.0831, 0.8307, 0.8163], ["O", 0.2077, 0.7121, 0.5677], ["O", 0.8708, 0.5157, 0.5791], ["O", 0.1355, 0.122, 0.3994], ["O", 0.4094, 0.0951, 0.6708], ["O", 0.584, 0.7492, 0.969], ["Ca", 0.4728, 0.9263, 0.7686], ["Ca", 0.7997, 0.7398, 0.9408], ["Ca", 0.9989, 0.9953, 0.9452], ["O", 0.6094, 0.6618, 0.5978], ["O", 0.2507, 0.3101, 0.4283], ["O", 0.2364, 0.1025, 0.873], ["O", 0.9355, 0.809, 0.7299], ["O", 0.2155, 0.9975, 0.9556], ["Ca", 0.7349, 0.8235, 0.6182], ["O", 0.6854, 0.778, 0.8874], ["Ca", 0.2355, 0.7565, 0.9363], ["O", 0.4184, 0.2187, 0.9492], ["O", 0.5727, 0.064, 0.9815], ["Ca", 0.431, 0.9951, 0.9278], ["Ca", 0.705, 0.7886, 0.7252], ["O", 0.7901, 0.9759, 0.9539], ["Ca", 0.4243, 0.7166, 0.5707], ["O", 0.2285, 0.3141, 0.7314], ["O", 0.319, 0.5485, 0.9505], ["O", 0.9086, 0.1743, 0.5516], ["Ca", 0.2064, 0.9106, 0.545], ["Ca", 0.336, 0.9111, 0.69], ["Ca", 0.2171, 0.2024, 0.9297], ["O", 0.8733, 0.397, 0.3999], ["O", 0.3053, 0.5564, 0.4899], ["O", 0.0817, 0.2911, 0.6271], ["O", 0.6059, 0.249, 0.7195], ["O", 0.1047, 0.4033, 0.5387], ["O", 0.3811, 0.8222, 0.8996], ["Ca", 0.0726, 0.0193, 0.8483], ["Ca", 0.3296, 0.4847, 0.8882], ["O", 0.0274, 0.1934, 0.9634], ["Ca", 0.4019, 0.1157, 0.5371], ["O", 0.4707, 0.5039, 0.4289], ["O", 0.7341, 0.3171, 0.7997], ["O", 0.0747, 0.8855, 0.4972], ["O", 0.992, 0.7993, 0.9632], ["Ca", 0.2569, 0.5259, 0.4287], ["O", 0.2099, 0.6134, 0.7402], ["Ca", 0.9514, 0.9616, 0.6836], ["Ca", 0.0667, 0.5184, 0.927], ["O", 0.5497, 0.0318, 0.4274], ["O", 0.7933, 0.8606, 0.5605], ["O", 0.0523, 0.1681, 0.8078], ["O", 0.7305, 0.0292, 0.4917], ["O", 0.3885, 0.8031, 0.6297], ["O", 0.3929, 0.3264, 0.8488], ["Ca", 0.0095, 0.6391, 0.8455], ["O", 0.8937, 0.3768, 0.9797], ["Ca", 0.285, 0.7814, 0.8458], ["O", 0.4561, 0.5212, 0.6925], ["O", 0.6475, 0.2682, 0.9566], ["O", 0.7683, 0.9985, 0.6496], ["Ca", 0.2537, 0.4846, 0.6907], ["O", 0.6958, 0.9272, 0.7724], ["O", 0.7652, 0.3238, 0.884], ["O", 0.1414, 0.9191, 0.6628], ["Ca", 0.1442, 0.8038, 0.7551], ["Ca", 0.0022, 0.7572, 0.4498], ["Ca", 0.9374, 0.3025, 0.675], ["Ca", 0.7668, 0.1356, 0.5951], ["O", 0.3768, 0.8587, 0.9863], ["O", 0.106, 0.5837, 0.6536], ["Ca", 0.5221, 0.681, 0.6602], ["Ca", 0.0627, 0.4752, 0.601], ["Ca", 0.2571, 0.3278, 0.4943], ["Ca", 0.6757, 0.1486, 0.7698], ["Ca", 0.4135, 0.1238, 0.8416], ["O", 0.714, 0.4126, 0.4941], ["O", 0.7256, 0.5446, 0.9516], ["O", 0.6456, 0.623, 0.3983], ["O", 0.2556, 0.0704, 0.5881], ["Ca", 0.1812, 0.1276, 0.6511], ["O", 0.4556, 0.2805, 0.505], ["Ca", 0.6192, 0.9148, 0.5294], ["O", 0.1925, 0.641, 0.8823], ["O", 0.5017, 0.8005, 0.7147], ["Ca", 0.9494, 0.6316, 0.6933]]}, "structure_after_r2scan": {"lattice_angstrom": [[10.99, 0.0, 0.0], [0.0, 10.99, 0.0], [0.0, 0.0, 35.663]], "sites_fractional": [["Si", 0.0172, 0.0242, 0.3837], ["Si", 0.2212, 0.2347, 0.3889], ["Si", 0.9753, 0.488, 0.3827], ["Si", 0.2735, 0.7834, 0.3881], ["Si", 0.4773, 0.9917, 0.3892], ["Si", 0.7803, 0.2706, 0.3865], ["Si", 0.5218, 0.529, 0.3878], ["Si", 0.7364, 0.7248, 0.3849], ["Ge", 0.1204, 0.373, 0.3476], ["Si", 0.3726, 0.1326, 0.3509], ["Ge", 0.1237, 0.8754, 0.3482], ["Si", 0.3818, 0.6376, 0.3492], ["Ge", 0.6198, 0.371, 0.3515], ["Si", 0.8815, 0.1355, 0.3459], ["Ge", 0.6195, 0.8759, 0.3506], ["Si", 0.8729, 0.6267, 0.3442], ["Si", 0.0023, 0.2519, 0.3062], ["Ge", 0.2533, 0.0044, 0.3089], ["Si", 0.0009, 0.7503, 0.308], ["Ge", 0.2542, 0.5049, 0.31], ["Si", 0.4979, 0.2491, 0.3099], ["Ge", 0.7512, 0.0015, 0.3097], ["Si", 0.502, 0.7533, 0.308], ["Ge", 0.7452, 0.4961, 0.3081], ["Si", 0.1236, 0.1264, 0.2696], ["Si", 0.3764, 0.3736, 0.2696], ["Si", 0.1236, 0.6264, 0.2696], ["Si", 0.3764, 0.8736, 0.2696], ["Si", 0.6236, 0.1264, 0.2696], ["Si", 0.8764, 0.3736, 0.2696], ["Si", 0.6236, 0.6264, 0.2696], ["Si", 0.8764, 0.8736, 0.2696], ["Si", 0.9986, 0.0014, 0.232], ["Si", 0.2514, 0.2486, 0.232], ["Si", 0.9986, 0.5014, 0.232], ["Si", 0.2514, 0.7486, 0.232], ["Si", 0.4986, 0.0014, 0.232], ["Si", 0.7514, 0.2486, 0.232], ["Si", 0.4986, 0.5014, 0.232], ["Si", 0.7514, 0.7486, 0.232], ["Ge", 0.1236, 0.3736, 0.1935], ["Si", 0.3764, 0.1264, 0.1935], ["Ge", 0.1236, 0.8736, 0.1935], ["Si", 0.3764, 0.6264, 0.1935], ["Ge", 0.6236, 0.3736, 0.1935], ["Si", 0.8764, 0.1264, 0.1935], ["Ge", 0.6236, 0.8736, 0.1935], ["Si", 0.8764, 0.6264, 0.1935], ["Si", 0.9986, 0.2486, 0.1541], ["Ge", 0.2514, 0.0014, 0.1541], ["Si", 0.9986, 0.7486, 0.1541], ["Ge", 0.2514, 0.5014, 0.1541], ["Si", 0.4986, 0.2486, 0.1541], ["Ge", 0.7514, 0.0014, 0.1541], ["Si", 0.4986, 0.7486, 0.1541], ["Ge", 0.7514, 0.5014, 0.1541], ["Si", 0.1236, 0.1264, 0.1156], ["Si", 0.3764, 0.3736, 0.1156], ["Si", 0.1236, 0.6264, 0.1156], ["Si", 0.3764, 0.8736, 0.1156], ["Si", 0.6236, 0.1264, 0.1156], ["Si", 0.8764, 0.3736, 0.1156], ["Si", 0.6236, 0.6264, 0.1156], ["Si", 0.8764, 0.8736, 0.1156], ["Si", 0.9926, 0.0045, 0.0768], ["Si", 0.2544, 0.2451, 0.0757], ["Si", 0.0023, 0.4986, 0.0756], ["Si", 0.2534, 0.7471, 0.0792], ["Si", 0.4954, 0.0072, 0.0786], ["Si", 0.743, 0.2541, 0.0771], ["Si", 0.5052, 0.4946, 0.0769], ["Si", 0.7565, 0.7425, 0.078], ["Ge", 0.1304, 0.3696, 0.0349], ["Si", 0.3845, 0.1307, 0.0352], ["Ge", 0.1173, 0.8657, 0.0423], ["Si", 0.3885, 0.6308, 0.0413], ["Ge", 0.6073, 0.3567, 0.033], ["Si", 0.8637, 0.1322, 0.0379], ["Ge", 0.6254, 0.8733, 0.0453], ["Si", 0.8726, 0.6177, 0.0361], ["Si", 0.9771, 0.2655, 0.9989], ["Ge", 0.2621, 0.9734, 0.0041], ["Si", 0.0217, 0.725, 0.0021], ["Ge", 0.2585, 0.5243, 0.999], ["Si", 0.5218, 0.1983, 0.9809], ["Ge", 0.7209, 0.0037, 0.9993], ["Si", 0.4926, 0.776, 0.0044], ["Ge", 0.7556, 0.4733, 0.9951], ["Ca", 0.1688, 0.7233, 0.6262], ["Ca", 0.8742, 0.2465, 0.8371], ["O", 0.2466, 0.9399, 0.7442], ["Ca", 0.4118, 0.6054, 0.7504], ["Ca", 0.8196, 0.2139, 0.9319], ["O", 0.9649, 0.9699, 0.4229], ["O", 0.5465, 0.0658, 0.8866], ["Ca", 0.7455, 0.6304, 0.5376], ["O", 0.5345, 0.5139, 0.8697], ["O", 0.9976, 0.1055, 0.6975], ["O", 0.9923, 0.4181, 0.8167], ["O", 0.581, 0.5019, 0.7705], ["Ca", 0.875, 0.965, 0.5225], ["O", 0.7988, 0.6317, 0.8169], ["O", 0.9, 0.4266, 0.7237], ["Ca", 0.1024, 0.5818, 0.5205], ["Ca", 0.6172, 0.1988, 0.473], ["Ca", 0.0879, 0.1874, 0.5642], ["Ca", 0.5178, 0.6609, 0.9177], ["O", 0.5567, 0.0422, 0.5779], ["O", 0.0263, 0.5526, 0.4203], ["Ca", 0.8735, 0.3605, 0.5274], ["Ca", 0.604, 0.1116, 0.6667], ["O", 0.7235, 0.2674, 0.6407], ["O", 0.797, 0.7676, 0.4241], ["O", 0.9088, 0.6099, 0.4944], ["Ca", 0.7443, 0.5105, 0.8877], ["O", 0.7505, 0.1972, 0.424], ["Ca", 0.3821, 0.1601, 0.7293], ["Ca", 0.7058, 0.4747, 0.6208], ["Ca", 0.6069, 0.4036, 0.7149], ["Ca", 0.7994, 0.463, 0.7815], ["O", 0.1962, 0.1284, 0.5105], ["Ca", 0.5423, 0.3731, 0.8181], ["O", 0.9146, 0.5975, 0.9038], ["Ca", 0.5515, 0.2681, 0.9006], ["O", 0.2241, 0.732, 0.4282], ["Ca", 0.5981, 0.6752, 0.8296], ["O", 0.4597, 0.0894, 0.7847], ["O", 0.3723, 0.889, 0.4018], ["O", 0.4117, 0.7323, 0.8036], ["Ca", 0.7464, 0.9835, 0.4308], ["Ca", 0.0772, 0.4122, 0.76], ["Ca", 0.714, 0.9563, 0.8909], ["Ca", 0.4013, 0.9706, 0.612], ["Ca", 0.8533, 0.803, 0.7891], ["Ca", 0.3766, 0.731, 0.4794], ["O", 0.3818, 0.8792, 0.5274], ["O", 0.5402, 0.6666, 0.5127], ["Ca", 0.1081, 0.1035, 0.7495], ["O", 0.124, 0.6247, 0.9864], ["Ca", 0.505, 0.4676, 0.4908], ["O", 0.903, 0.0502, 0.8871], ["Ca", 0.1309, 0.0302, 0.4624], ["Ca", 0.797, 0.5296, 0.4498], ["O", 0.1518, 0.3492, 0.8995], ["Ca", 0.165, 0.2689, 0.8431], ["O", 0.7305, 0.6362, 0.6683], ["O", 0.059, 0.8008, 0.8165], ["O", 0.1936, 0.6954, 0.5649], ["O", 0.8432, 0.4857, 0.5772], ["O", 0.1281, 0.1177, 0.3993], ["O", 0.3877, 0.0596, 0.6696], ["O", 0.5776, 0.7544, 0.9687], ["Ca", 0.4562, 0.891, 0.7679], ["Ca", 0.7945, 0.7232, 0.9418], ["Ca", 0.9927, 0.9867, 0.9441], ["O", 0.5885, 0.6297, 0.5988], ["O", 0.2436, 0.3026, 0.4284], ["O", 0.215, 0.0778, 0.8723], ["O", 0.9243, 0.7763, 0.7296], ["O", 0.21, 0.985, 0.9562], ["Ca", 0.7187, 0.7856, 0.617], ["O", 0.6754, 0.7539, 0.8887], ["Ca", 0.2257, 0.7432, 0.9373], ["O", 0.4119, 0.2012, 0.9493], ["O", 0.5696, 0.0527, 0.9832], ["Ca", 0.4341, 0.9711, 0.9319], ["Ca", 0.6894, 0.8055, 0.7118], ["O", 0.7855, 0.9695, 0.9546], ["Ca", 0.4139, 0.6877, 0.5677], ["O", 0.2086, 0.279, 0.7301], ["O", 0.3113, 0.5351, 0.9519], ["O", 0.8875, 0.155, 0.55], ["Ca", 0.1867, 0.8943, 0.545], ["Ca", 0.3144, 0.8766, 0.6883], ["Ca", 0.2127, 0.1835, 0.9293], ["O", 0.8681, 0.3906, 0.3986], ["O", 0.2805, 0.5393, 0.4879], ["O", 0.0552, 0.2618, 0.6265], ["O", 0.5799, 0.2059, 0.7191], ["O", 0.0849, 0.3842, 0.5398], ["O", 0.3754, 0.8014, 0.9012], ["Ca", 0.0522, 0.9932, 0.8464], ["Ca", 0.3181, 0.4655, 0.8889], ["O", 0.0202, 0.1848, 0.9629], ["Ca", 0.3838, 0.104, 0.5371], ["O", 0.457, 0.5017, 0.4274], ["O", 0.7188, 0.2806, 0.7993], ["O", 0.0534, 0.8817, 0.4969], ["O", 0.986, 0.7918, 0.9631], ["Ca", 0.2421, 0.5168, 0.4266], ["O", 0.1947, 0.5783, 0.7412], ["Ca", 0.9403, 0.9254, 0.6833], ["Ca", 0.0599, 0.4985, 0.9296], ["O", 0.5416, 0.0414, 0.4263], ["O", 0.7685, 0.8296, 0.5582], ["O", 0.0368, 0.1446, 0.8069], ["O", 0.707, 0.0127, 0.4908], ["O", 0.3701, 0.7726, 0.6291], ["O", 0.3798, 0.2984, 0.8513], ["Ca", 0.9974, 0.6103, 0.847], ["O", 0.8889, 0.3714, 0.9786], ["Ca", 0.2726, 0.762, 0.848], ["O", 0.4363, 0.4902, 0.6922], ["O", 0.6383, 0.257, 0.9584], ["O", 0.7346, 0.9398, 0.6608], ["Ca", 0.2344, 0.453, 0.691], ["O", 0.68, 0.8987, 0.7693], ["O", 0.75, 0.31, 0.8839], ["O", 0.1225, 0.8907, 0.6579], ["Ca", 0.1277, 0.7696, 0.7568], ["Ca", 0.9934, 0.7528, 0.4492], ["Ca", 0.9145, 0.27, 0.6752], ["Ca", 0.7372, 0.1345, 0.5905], ["O", 0.3723, 0.8532, 0.9886], ["O", 0.0867, 0.5548, 0.6528], ["Ca", 0.5023, 0.6504, 0.66], ["Ca", 0.0343, 0.4453, 0.6014], ["Ca", 0.2464, 0.3208, 0.4942], ["Ca", 0.6551, 0.114, 0.7702], ["Ca", 0.3993, 0.0954, 0.8442], ["O", 0.7051, 0.4052, 0.4902], ["O", 0.7081, 0.5353, 0.9522], ["O", 0.6444, 0.612, 0.3988], ["O", 0.2354, 0.0529, 0.5876], ["Ca", 0.1619, 0.0999, 0.65], ["O", 0.4449, 0.2708, 0.5048], ["Ca", 0.595, 0.8954, 0.5292], ["O", 0.1811, 0.6234, 0.8839], ["O", 0.482, 0.7716, 0.7136], ["Ca", 0.9274, 0.6011, 0.693]]}, "definitions": "The barrier for holes is the channel's valence edge less the insulator's, and that for electrons is the insulator's conduction edge less the channel's. By our own rule, the glass's valence edge passes over one filled level for every 20 anions, which in oxides usually puts it 0.2 to 0.7 eV under the highest, and with nitrogen can put it further. Its conduction edge passes over up to as many empty levels that are spread over fewer than ten atoms.", "run_times": ["r²SCAN and HSE06 on the channel's crystal in our DFT code (8 atoms): 120 s on 16 vCPUs (Intel Xeon).", "melt, quench and vibrations of the glass with PET-MAD, 6 runs (112 atoms): 1,870 to 2,284 s each on 4 vCPUs (AMD EPYC).", "r²SCAN relaxation of the glass in our DFT code, 6 runs (112 atoms): 133 to 741 s each on 16 vCPUs (AMD EPYC).", "levels of the glass in our DFT code, once with HSE06 and twice with dielectric-dependent PBE0, 6 runs (112 atoms): 326 to 710 s each on 16 vCPUs (AMD EPYC, Intel Xeon).", "melt and quench of the insulator on the channel with PET-MAD, 10 runs (230 atoms): 826 to 1,241 s each on 16 vCPUs (AMD EPYC, Intel Xeon).", "r²SCAN relaxation of the stack in our DFT code, 10 runs (230 atoms): 203 to 537 s each on 16 vCPUs (Intel Xeon)."]}